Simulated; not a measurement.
{"formula": "BaSbSe3", "space_group": "P2_1/c", "property": "plasma frequency and Fermi velocity", "method": {"name": "r²SCAN+rVV10", "program": "The DFT code and BoltzTraP2 26.3.1", "known_error": "In our tests on 28 metals, its plasma frequencies missed the measured ones by 13% in the median and were mostly too high, most of all in the magnets Fe and FeSn, at 1.7 and 2.6 times the measured."}, "notes": ["The sums over the Fermi surface are at 300 K, without spin–orbit coupling. The plasma frequency is Drude's, unscreened. All electrons are taken to have one mean free path λ, which isn't calculated. Correlations that make electrons heavier are left out."], "caution": "Some of these results are doubtful; see the notes after them.", "structure": {"cell": {"a": 9.231, "b": 6.761, "c": 11.444, "beta": 121.85}, "sites": [["Ba", "4e", 0.1349, 0.2296, 0.1607], ["Sb", "4e", 0.414, 0.749, 0.404], ["Se", "4e", 0.0857, 0.7027, 0.1909], ["Se", "4e", 0.27, 0.0876, 0.4718], ["Se", "4e", 0.4483, 0.5933, 0.6271]], "relaxed_in": "r²SCAN+rVV10", "starting_structure": "a calculated one from the Alexandria database"}, "values": {"plasma_frequency_eV": 1.43, "rms_fermi_velocity_1e5_m_per_s": 5.35, "resistivity_times_mean_free_path_1e-16_ohm_m2": 147, "lowest_plasma_frequency_eV": 0.24, "highest_plasma_frequency_eV": 2.41, "resistivity_times_mean_free_path_along_best_axis_1e-16_ohm_m2": 53.6, "resistivity_times_mean_free_path_along_worst_axis_1e-16_ohm_m2": null}, "ground_state": {"method": "r²SCAN+rVV10", "program": "dft", "energy_above_hull_meV_per_atom": 106, "magnetic_order": "none"}, "notes_on_the_results": {"notes": ["The plasma frequency is 2.41 eV at 8° from the normal to the bc plane, 0.53 along b and 0.24 at 8° from c, with a root mean square of 1.43. On their own k-mesh, these sums have 0.083 states per eV and atom at the Fermi level.", "The resistivity times λ is 53.6 × 10⁻¹⁶ Ω m² at 8° from the normal to the bc plane, 714 along b and 2900 at 8° from c, with a harmonic mean of 147. A product of over 999 isn't given as a value, since it is only rough, and the k-mesh's noise can make it far too low.", "These figures aren't quite converged: between the two densest k-meshes that were used, the lowest, the middle and the highest plasma frequency differ by 0.01, 0.01 and 0.13 eV, and their root mean square by 5%.", "A check of the slopes at some points suggests that the interpolation makes the plasma frequency about 4% too low.", "Its free electrons move almost only along one direction. Such a metal often opens a gap by a Peierls distortion, which needs a larger cell or less symmetry than the relaxation allows.", "In this method it has few carriers, whose number rests on a slight overlap of the bands, so these figures are only rough.", "The remaining notes are on the crystal's structure and ground state.", "Another structure of this formula, one from Alexandria in space group P2_12_12_1, lies 102 meV per atom below the crystal.", "The ground state's bands, in r²SCAN+rVV10, touch or overlap only slightly, and that functional can close a real gap."]}, "run_times": {"this_property": ["r²SCAN+rVV10 single point with band energies, 30 runs (20 atoms, 36 k-points): from 34 s (bands at 42 k-points) to 6.3 min (bands at 1,068 k-points) on 16 vCPUs, summing to 85 min.", "BoltzTraP2, band interpolation and Boltzmann transport, 5 runs (20 atoms, 4 bands): from 3 s (42 irreducible k-points) to 28 s (1,920 irreducible k-points) on 4 vCPUs (AMD EPYC), summing to 43 s.", "BoltzTraP2, band interpolation and Boltzmann transport, 2 runs (20 atoms, 4 bands): 57 s (5,340 irreducible k-points) and 14 min (15,035 irreducible k-points) on 32 vCPUs.", "Together these used 31 vCPU-hours."]}}